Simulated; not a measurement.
{"formula": "Co2Fe3W(PO4)6", "space_group": "R3", "property": "Bader charges", "method": {"name": "r²SCAN+U (U = 2.3 eV on Co, 2.5 eV on Fe and 3 eV on W), with Bader's analysis of the density", "program": "our DFT code", "known_error": "In our tests on over 100 crystals, our DFT code's and VASP's mean charges of an element differed by 0.01 e in the median, and by about 0.3 e at most, in perchlorates, where our DFT code's match a calculation with all the electrons."}, "notes": ["Sites are numbered by element in the order of the structure's list, and are given only where an element's atoms differ by 0.05 e or more.", "A Bader charge is not an oxidation state: in a salt it's usually smaller, and in an alloy it also counts how the atoms share the space.", "Our own script averages the atoms' charges, and gives any maximum of the density on a bond between two like atoms of a non-metal or metalloid to those atoms.", "The values leave out spin–orbit coupling.", "The remaining notes are on the crystal's structure and ground state.", "The gap in r²SCAN+U may be too narrow, but a U on Mo or W can also open a gap in a crystal that is really a metal.", "The magnetic orders were compared without spin–orbit coupling, which is strong on W, and can change which is lowest.", "r²SCAN+U can choose the wrong magnetic order, or give one to a crystal that really has none."], "caution": "The crystal's structure or ground state is in some doubt; see the notes after the results.", "values": {"mean_charges_e": {"Co": 1.52, "Fe": 2.07, "W": 3.0, "P": 3.9, "O": -1.49}, "charges_of_unlike_sites_e": {"O1": -1.5, "O2": -1.4, "O3": -1.45, "O4": -1.51, "O5": -1.5, "O6": -1.51, "O7": -1.51, "O8": -1.51}, "mean_basin_volumes_Å3": {"Co": 10.8, "Fe": 7.4, "W": 9.7, "P": 2.8, "O": 15.1}}, "structure": {"cell": {"a": 8.596, "c": 20.581}, "sites": [["Co", "3a", 0, 0, -0.0024], ["Co", "3a", 0, 0, 0.4952], ["Fe", "3a", 0, 0, 0.1394], ["Fe", "3a", 0, 0, 0.3503], ["Fe", "3a", 0, 0, 0.6386], ["W", "3a", 0, 0, 0.8506], ["P", "9b", 0.0046, 0.7093, 0.2439], ["P", "9b", 0.0351, 0.3671, 0.4093], ["O", "9b", -0.0012, 0.8016, 0.3055], ["O", "9b", 0.0088, 0.1987, 0.8054], ["O", "9b", 0.0129, 0.833, 0.916], ["O", "9b", 0.0187, 0.1834, 0.4207], ["O", "9b", 0.1408, 0.6747, 0.8495], ["O", "9b", 0.1437, 0.466, 0.3507], ["O", "9b", 0.1676, 0.4839, 0.7364], ["O", "9b", 0.1676, 0.6829, 0.2367]], "relaxed_in": "r²SCAN+U (U = 2.3 eV on Co, 2.5 eV on Fe and 3 eV on W)", "starting_structure": "a calculated one from the Materials Project"}, "ground_state": {"method": "r²SCAN+U", "program": "our DFT code", "energy_above_hull_meV_per_atom": 25, "magnetic_order": "ferrimagnetic"}, "notes_on_the_results": {"notes": ["The remaining notes are on the crystal's structure and ground state.", "The ground state's band edges weren't searched for again with spin–orbit coupling, so its gap with that may be too wide."]}, "run_times": {"this_property": ["Our DFT code, r²SCAN+U single point with Bader charges (36 atoms, 90 k-points, spin-polarised): 2.7 min on 16 vCPUs (AMD EPYC)."]}}